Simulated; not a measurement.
{"material": "amorphous Ti₄₂Ta₃₀Ge₂₈ oxide", "family": "optical oxide films and glasses", "design": {"base": "Ti", "second": "Ta", "second_percent": 30, "third": "Ge", "third_percent": 28, "fourth": null, "fourth_percent": 0}, "nominal_atomic_percent": {"Ge": 8.89, "O": 68.25, "Ta": 9.52, "Ti": 13.33}, "method": "One cell of this glass, which learned potentials quenched from the melt and DFT then relaxed. One cell's values scatter about the glass's. Springs kept the hot anions from pairing. So fast a quench leaves more disorder than a real glass has, and the composition may really crystallise or unmix. VASP then calculated the cells in r²SCAN+rVV10 at one k-point, without spin. A cell counts as relaxed if no force is over 0.15 eV/Å. A learned potential proposes how the ions follow a strain or a field, and directions in which it slides are pinned. That can leave one cell's modulus a fifth too high. The moduli are Voigt's averages, an upper bound. Neighbours are counted within 1.32 times the cation's usual distance to its three nearest anions, and their means are over the cations. The mean bond length averages each kind of bond's median. The formation energy is from the elements' crystals and molecules, whose runs had their own cutoff and k-meshes, with no correction. The electrons' responses are plain r²SCAN's. The spectrum is of independent electrons on a finer mesh, with the empty bands raised by HSE06's shift. Tauc's line is fitted where α is 30,000 to 200,000 per cm, and no gap is given where it ends well below the cells' lowest transitions. The index is at 633 nm, from ε∞ in a finite field, with that spectrum's dispersion.", "check_against_measurements": {"summary": "Against measurements on dense films and bulk glasses of oxides and oxynitrides, this method's mean error, and its root-mean-square error in a change, were: density 1% low and 5% (45 cases); Young's modulus 18% low and 21% (29 cases); index 1% high and 3% (34 cases); dielectric constant κ 3% low and 37% (76 cases); Tauc gap 13% low and 23% (31 cases, and 1 with no value). Over amorphous materials of all sorts, they were 1% high and 2% for 50 bond lengths, and 1% high and 13% for 53 coordination numbers. No formation energy or thermal conductivity was compared.", "properties": {"density": {"bar": "met", "least_change_taken_as_resolved": "12%"}, "Young's modulus": {"bar": "missed, with an error in a change of 21% (23% among films), against a bar of 11% and 64% for predicting no change", "least_change_taken_as_resolved": "26%"}, "refractive index": {"bar": "missed, with an error in a change of 4.1% among films, against a bar of 3.5% and 19% for predicting no change", "least_change_taken_as_resolved": "7%"}, "dielectric constant κ": {"bar": "missed, with an error in a change of 37% (45% among films), against a bar of 15% and 90% for predicting no change", "least_change_taken_as_resolved": "57%"}, "Tauc gap": {"bar": "missed, with an error in a change of 23%, against a bar of 9% and 39% for predicting no change", "least_change_taken_as_resolved": "26%"}, "mean bond length": {"bar": "missed, with an error in a change of 2.7% among films, against a bar of 2% and 22% for predicting no change", "least_change_taken_as_resolved": "4%"}, "mean coordination number": {"bar": "missed, with an error in a change of 13% (15% among films), against a bar of 10% and 69% for predicting no change", "least_change_taken_as_resolved": "17%"}}}, "atoms_in_the_cell": {"Ge": 9, "O": 71, "Ta": 10, "Ti": 14}, "density_g_per_cm3": 5.488, "youngs_modulus_gpa": 98.503, "mean_coordination": 5.333, "mean_bond_length_angstrom": 1.918, "formation_energy_ev_per_atom": -2.781, "static_dielectric_constant": 18.783, "refractive_index": 2.159, "tauc_gap_ev": 4.297, "bulk_modulus_gpa": 95.775, "shear_modulus_gpa": 37.071, "electronic_dielectric_constant": 4.451, "hse06_gap_between_levels_at_gamma_ev": 4.16, "failures": [], "structure_from_the_learned_potential": {"cubic_cell_side_angstrom": 10.954, "positions_angstrom": {"Ge": [[1.981, 8.946, 4.351], [8.981, 4.196, 7.294], [10.26, 9.871, 4.858], [8.449, 0.805, 0.906], [4.952, 3.453, 3.428], [2.963, 6.912, 7.4], [7.105, 4.051, 1.162], [4.311, 8.359, 9.927], [1.882, 1.926, 7.349]], "O": [[8.468, 9.998, 0.536], [5.918, 2.43, 8.291], [4.746, 2.851, 6.237], [6.964, 5.635, 5.21], [0.6, 4.145, 9.787], [9.755, 10.666, 6.281], [2.037, 5.386, 2.435], [5.234, 0.124, 6.6], [0.068, 2.781, 0.727], [7.085, 3.792, 10.281], [1.676, 9.053, 2.643], [0.401, 10.82, 3.923], [4.293, 4.953, 4.114], [2.611, 3.434, 0.718], [9.682, 7.423, 1.022], [4.619, 6.963, 2.064], [1.104, 5.148, 5.017], [3.333, 2.78, 3.272], [0.189, 1.648, 7.882], [8.321, 2.691, 1.326], [9.438, 4.713, 5.614], [2.965, 7.291, 9.155], [10.5, 5.261, 7.603], [5.318, 6.997, 10.445], [8.96, 9.506, 3.758], [9.07, 2.737, 3.964], [0.379, 8.459, 5.127], [4.24, 9.779, 8.843], [6.812, 1.034, 10.828], [7.001, 0.402, 4.931], [2.795, 10.135, 5.306], [10.686, 7.69, 9.388], [1.466, 1.207, 10.036], [5.524, 9.24, 0.205], [9.924, 6.617, 3.928], [7.461, 7.589, 2.53], [2.877, 7.443, 4.447], [10.228, 4.801, 1.812], [7.738, 5.367, 7.75], [9.147, 3.023, 8.62], [1.081, 6.25, 10.945], [1.831, 0.735, 1.707], [9.948, 0.829, 1.936], [5.316, 4.942, 8.929], [0.721, 3.025, 3.18], [4.607, 0.955, 2.397], [3.936, 8.21, 6.76], [2.963, 9.085, 10.952], [7.241, 0.364, 2.243], [9.147, 7.356, 6.414], [7.704, 0.884, 7.779], [1.787, 2.43, 5.702], [2.747, 0.45, 7.755], [7.058, 5.829, 0.668], [6.317, 2.846, 4.337], [0.233, 9.412, 0.452], [6.354, 7.265, 7.969], [5.692, 9.451, 2.605], [1.44, 9.593, 9.061], [7.773, 3.073, 6.341], [6.759, 8.559, 5.247], [7.784, 4.767, 2.788], [2.792, 3.083, 8.298], [3.598, 5.366, 6.946], [9.025, 5.529, 9.903], [9.302, 1.262, 10.175], [5.498, 3.57, 1.743], [1.264, 6.981, 6.971], [7.74, 7.739, 10.036], [4.042, 0.726, 0.027], [9.398, 9.867, 8.894]], "Ta": [[6.279, 1.721, 6.319], [5.598, 10.938, 1.173], [8.997, 6.371, 2.376], [10.803, 6.331, 5.816], [7.289, 7.059, 6.36], [6.873, 5.922, 9.497], [9.248, 8.672, 10.464], [7.105, 9.856, 3.879], [10.915, 2.34, 9.853], [1.091, 4.59, 0.951]], "Ti": [[3.83, 10.032, 6.86], [3.207, 1.811, 1.394], [4.356, 3.9, 7.77], [6.062, 7.635, 1.286], [3.429, 6.273, 3.227], [10.63, 5.822, 9.422], [1.888, 3.602, 4.333], [1.329, 8.296, 10.354], [2.683, 10.76, 9.653], [9.969, 2.734, 2.457], [9.439, 0.351, 7.919], [0.601, 10.479, 2.064], [7.344, 2.171, 9.358], [7.885, 4.015, 4.601]]}}, "structure_relaxed_by_dft": {"cubic_cell_side_angstrom": 10.891, "positions_angstrom": {"Ge": [[2.007, 8.885, 4.3], [8.919, 4.201, 7.27], [10.219, 9.799, 4.826], [8.406, 0.812, 0.903], [4.928, 3.378, 3.43], [2.963, 6.859, 7.333], [7.056, 4.008, 1.167], [4.289, 8.299, 9.839], [1.84, 1.901, 7.252]], "O": [[8.413, 9.939, 0.568], [5.859, 2.385, 8.242], [4.705, 2.804, 6.176], [6.919, 5.612, 5.199], [0.61, 4.168, 9.754], [9.69, 10.546, 6.263], [2.055, 5.358, 2.454], [5.249, 0.103, 6.575], [0.057, 2.755, 0.703], [7.026, 3.78, 10.217], [1.653, 8.957, 2.596], [0.433, 10.771, 3.92], [4.28, 4.888, 4.106], [2.603, 3.413, 0.714], [9.667, 7.379, 1.05], [4.649, 6.922, 2.039], [1.099, 5.152, 4.989], [3.305, 2.727, 3.253], [0.147, 1.62, 7.802], [8.299, 2.681, 1.311], [9.394, 4.699, 5.592], [2.944, 7.244, 9.083], [10.434, 5.267, 7.575], [5.224, 6.898, 10.408], [8.945, 9.423, 3.698], [9.059, 2.733, 3.97], [0.405, 8.392, 5.095], [4.2, 9.727, 8.76], [6.773, 1.04, 10.754], [7.023, 0.373, 4.907], [2.838, 10.09, 5.221], [10.629, 7.675, 9.356], [1.477, 1.243, 9.932], [5.499, 9.193, 0.129], [9.86, 6.586, 3.925], [7.431, 7.584, 2.539], [2.908, 7.388, 4.43], [10.145, 4.775, 1.794], [7.658, 5.359, 7.718], [9.101, 3.062, 8.622], [1.096, 6.254, 0.042], [1.811, 0.716, 1.66], [9.899, 0.815, 1.944], [5.249, 4.896, 8.866], [0.766, 3.091, 3.066], [4.567, 0.907, 2.4], [3.973, 8.134, 6.693], [2.953, 9.02, 0.018], [7.193, 0.381, 2.239], [9.06, 7.346, 6.381], [7.686, 0.903, 7.718], [1.724, 2.433, 5.613], [2.709, 0.426, 7.655], [7.027, 5.775, 0.703], [6.319, 2.783, 4.318], [0.198, 9.389, 0.451], [6.324, 7.29, 8.014], [5.659, 9.376, 2.531], [1.404, 9.558, 9.046], [7.722, 3.08, 6.333], [6.695, 8.521, 5.215], [7.705, 4.729, 2.805], [2.723, 3.071, 8.215], [3.574, 5.312, 6.837], [8.948, 5.579, 9.847], [9.266, 1.213, 10.095], [5.454, 3.494, 1.733], [1.26, 6.964, 6.956], [7.57, 7.718, 10.198], [4.026, 0.731, 0.002], [9.212, 9.727, 8.835]], "Ta": [[6.276, 1.687, 6.265], [5.559, 10.869, 1.138], [8.934, 6.33, 2.377], [10.736, 6.326, 5.795], [7.211, 7.047, 6.358], [6.791, 5.89, 9.472], [9.168, 8.596, 10.442], [7.087, 9.776, 3.814], [10.835, 2.356, 9.76], [1.089, 4.553, 0.972]], "Ti": [[3.837, 9.958, 6.793], [3.193, 1.792, 1.384], [4.309, 3.857, 7.694], [6.073, 7.63, 1.238], [3.471, 6.236, 3.2], [10.575, 5.824, 9.38], [1.903, 3.643, 4.289], [1.333, 8.242, 10.361], [2.657, 10.721, 9.565], [9.943, 2.704, 2.46], [9.386, 0.292, 7.897], [0.582, 10.41, 2.052], [7.286, 2.164, 9.293], [7.844, 4.012, 4.591]]}}, "run_times": ["melt and quench on the learned potential PET-MAD-S 1.6 (with VASP's single points, to correct its pressure), 6 runs (97 to 104 atoms): 9,710 to 25,073 s each on 4 vCPUs (AMD EPYC).", "r²SCAN+rVV10 relaxation in VASP, 6 runs (97 to 104 atoms): 878 to 6,551 s each on 16 vCPUs (AMD EPYC, Intel Xeon).", "r²SCAN response to a field in VASP, 4 runs (101 to 104 atoms): 2,247 to 3,206 s each on 16 vCPUs (AMD EPYC).", "r²SCAN+rVV10 force constants in VASP, 4 runs (101 to 104 atoms): 1,187 to 2,050 s each on 16 vCPUs (AMD EPYC).", "r²SCAN+rVV10 elastic constants in VASP, 5 runs (97 to 104 atoms): 1,962 to 2,449 s each on 16 vCPUs (AMD EPYC, Intel Xeon).", "HSE06 levels in VASP, 4 runs (101 to 104 atoms): 313 to 422 s each on 16 vCPUs (AMD EPYC, Intel Xeon).", "r²SCAN optical spectrum in VASP, 4 runs (101 to 104 atoms): 720 to 1,372 s each on 16 vCPUs (AMD EPYC, Intel Xeon).", "r²SCAN+rVV10 elastic constants in VASP, with no result: 1,918 s on 16 vCPUs (Intel Xeon)."]}